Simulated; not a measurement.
{"formula": "Y5IrPd4", "space_group": "P4/mmm", "property": "electric field gradients and quadrupole couplings", "method": {"name": "r²SCAN", "program": "our DFT code", "known_error": "These runs use's own PAW data, which differ from the ground state's."}, "notes": ["The gradients are for atoms at rest. Vzz is the tensor's principal value of largest size. A coupling is the size of eQVzz/h, for the isotope's tabulated quadrupole moment Q (Stone, IAEA, INDC(NDS)-0833, 2021). A site's number counts its element's sites in the structure's order.", "Spin–orbit coupling is left out, which can move the gradients at and beside Ir. In our tests it moved some heavy elements' by next to nothing, and Bi's in Bi₂Se₃ by over half."], "caution": "Some of these results are doubtful; see the notes after them.", "values": {"sites": {"Y1": {"Vzz_1e21_V_per_m2": -0.68, "asymmetry": 0.0}, "Y2": {"Vzz_1e21_V_per_m2": -0.52, "asymmetry": 0.0}, "Y3": {"Vzz_1e21_V_per_m2": 0.62, "asymmetry": 0.0}, "Ir": {"Vzz_1e21_V_per_m2": 1.36, "asymmetry": 0.0, "Vzz_axis": "along c", "isotope": "191Ir", "quadrupole_coupling_size_MHz": 26.8, "highest_NQR_line_MHz": 13.4}, "Pd1": {"Vzz_1e21_V_per_m2": 0.62, "asymmetry": 0.0, "isotope": "105Pd", "quadrupole_coupling_size_MHz": 9.82, "highest_NQR_line_MHz": 2.95}, "Pd2": {"Vzz_1e21_V_per_m2": -1.18, "asymmetry": 0.0, "isotope": "105Pd", "quadrupole_coupling_size_MHz": 18.9, "highest_NQR_line_MHz": 5.67}}}, "structure": {"cell": {"a": 3.474, "c": 17.5}, "sites": [["Y", "1a", 0, 0, 0], ["Y", "2g", 0, 0, 0.2019], ["Y", "2g", 0, 0, 0.405], ["Ir", "1d", 0.5, 0.5, 0.5], ["Pd", "2h", 0.5, 0.5, 0.1007], ["Pd", "2h", 0.5, 0.5, 0.301]], "relaxed_in": "r²SCAN", "starting_structure": "a calculated one from the Alexandria database"}, "ground_state": {"method": "r²SCAN", "program": "our DFT code", "energy_above_hull_meV_per_atom": 30, "magnetic_order": "none"}, "notes_on_the_results": {"notes": ["At Ir, a coarser mesh of k-points changes the gradient by 14%.", "By Löwdin's projections in our DFT code, Ir's d orbitals hold 8.16 electrons, and dxy + dx²−y² − (dxz + dyz)/2 − dz² is −0.01, with z along the axis of Vzz. These counts move charge from anions to cations, so they compare only between sites with like neighbours, and to about 0.03 electron. A positive imbalance makes Vzz more positive, but uneven p orbitals, which aren't counted, often outweigh it.", "The gradient at Pd1 and Pd2 is what is left of large parts that cancel. In our repeats of gradients over 0.3 × 10²¹ V/m² that passed our other checks, our DFT code's and VASP's sizes differed by over a quarter at 3 of 36 sites of Pd.", "The gradient at Ir is less sure than the known error says.", "At Y1, Y2, Y3, Pd1 and Pd2, a coarser mesh of k-points may change the gradient by up to a quarter, or by 0.04 × 10²¹ V/m² where it is small."]}, "run_times": {"this_property": ["Our DFT code, r²SCAN single point with electric field gradients (10 atoms, 1,944 k-points): 85 s on 4 vCPUs (Intel Xeon).", "Our DFT code, r²SCAN single point with electric field gradients on a coarser k-mesh as a check (10 atoms, 900 k-points): 82 s on 4 vCPUs (Intel Xeon).", "Our DFT code, r²SCAN single point (10 atoms, 392 k-points): 31 s on 4 vCPUs (AMD EPYC).", "Together these used 13 vCPU-minutes."]}}